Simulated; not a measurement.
{"formula": "CaRu4B4", "space_group": "P4_2/n", "property": "relaxed structure and formation energy", "method": {"name": "r²SCAN", "program": "dft", "known_error": "On alloys and other crystals with few anions or none in our tests, it missed measured formation enthalpies by 0.05 eV per atom and volumes by 1.5% on average. Its competing phases and elements may have used any of our builds. Put on one zero, their energies agreed within 0.13 meV per atom in nine of ten, but about one magnetic run in fifty ended in another state."}, "notes": ["A learned potential took the relaxation's first steps, and DFT finished it. No distortion of lower symmetry was looked for, except any that an order of spins or orbitals brings, so the crystal may be unstable against one.", "The hull is built from a list of measured and predicted phases of these elements, in the same method. Most of those were relaxed by a learned potential and then loosely by DFT, which in a few left the potential's cell as it was.", "In our tests the cohesive energies of 22 transition metals missed by 0.4 eV per atom on average, and a compound carries its elements' errors in proportion.", "The states at the Fermi level are averaged over about 0.1 eV.", "The formation energy is relative to fcc Ca, hcp Ru and α-rhombohedral B.", "Our list of phases has no other structure of this formula, so none was compared."], "structure": {"origin_choice": 2, "cell": {"a": 7.393, "c": 4.057}, "sites": [["Ca", "2a", 0.25, 0.25, 0.25], ["Ru", "8g", 0.1084, 0.6373, 0.1365], ["B", "8g", 0.0487, 0.9195, 0.1376]], "relaxed_in": "r²SCAN", "before_relaxation": {"source": "a calculated one from the Alexandria database", "space_group": "P4_2/n", "origin_choice": 2, "cell": {"a": 7.44, "c": 4.084}, "sites": [["Ca", "2a", 0.25, 0.25, 0.25], ["Ru", "8g", 0.1076, 0.6373, 0.136], ["B", "8g", 0.0489, 0.9202, 0.1369]]}}, "values": {"formation_energy_eV_per_atom": -0.412, "energy_above_hull_meV_per_atom": 18, "cohesive_energy_eV_per_atom": 6.19, "band_gap_eV": 0.0, "states_at_fermi_level_per_eV_per_atom": 0.81, "unenhanced_sommerfeld_coefficient_mJ_per_K2_per_mol_of_atoms": 1.9, "density_g_per_cm3": 7.3, "volume_Å3_per_atom": 12.32, "magnetic_order": "none", "dimensions_of_bonding": 3, "is_polar": false, "nearest_neighbours_Å": {"B–B": 1.78, "Ru–B": 2.13, "Ca–B": 2.9}, "neighbours": {"Ca": "8 B (4 at 2.90 and 4 at 2.99 Å) and 8 Ru (4 at 3.08 and 4 at 3.19 Å) [4 more B at 3.55 Å]", "Ru": "5 B (4 at 2.13 to 2.16 and 1 at 2.57 Å), 6 Ru (1 at 2.68, 4 at 2.77 and 1 at 2.81 Å) and 2 Ca at 3.08 and 3.19 Å", "B": "1 B at 1.78 Å, 5 Ru (4 at 2.13 to 2.16 and 1 at 2.57 Å) and 2 Ca at 2.90 and 2.99 Å"}, "lowest_mixture_of_other_formulas": [{"formula": "Ca2Ru7B8", "space_group": "P4_2/m", "share_of_atoms": 0.944, "formation_energy_eV_per_atom": -0.455, "structure_is_by_analogy": true}, {"formula": "Ru", "share_of_atoms": 0.056}], "energy_above_that_mixture_meV_per_atom": 18}, "notes_on_the_results": {"notes": ["The relaxed crystal is itself among the listed phases, one from Alexandria.", "No lower state came from starting with parallel or opposed spins."]}, "run_times": {"relaxation_and_ground_state": ["The learned potential PET-MAD, first guess at the structure, which DFT may not use (18 atoms): 12 s on 4 vCPUs (Intel Xeon).", "r²SCAN single point, 3 runs (18 atoms): from 12 s (160 k-points, light settings) to 26 s (48 k-points, spin-polarised) on 4 vCPUs (AMD EPYC), summing to 50 s.", "r²SCAN single point, 10 runs: from 7 s to 19 s (both of those: 18 atoms, 160 k-points, spin-polarised, light settings) on 16 vCPUs (AMD EPYC), summing to 2.0 min.", "r²SCAN relaxation (18 atoms, 180 k-points, 8 steps): 13 s on 16 vCPUs (AMD EPYC).", "r²SCAN single point with band energies (18 atoms, 192 k-points, bands at 163 k-points): 13 s on 16 vCPUs (AMD EPYC).", "Together these used 44 vCPU-minutes."]}}